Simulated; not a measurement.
{"formula": "NaPbB5O9", "space_group": "P2_1/c", "property": "point defect", "of": {"defect": "O vacancy", "site": ["O", "4e", 0.4309, 0.6264, 0.7312]}, "method": {"name": "r²SCAN supercell at one k-point, searched from several starting structures in PBEsol, corrected for its size, and set against HSE06's band edges", "program": "VASP 6.6.1, with our DFT code for the band edges and the permittivity, and pydefect 0.10.1 for the correction", "known_error": "Seven anion vacancies' levels were 0.6 eV from measured ones on average; formation energies were 0.5 eV off for Schottky and Frenkel pairs, nearly all in halides, and a like calculation of neutral oxygen vacancies was 0.8 eV off."}, "notes": ["Only the nearest neighbours are listed, so longer bonds may be left out. In such a compound of Pb, HSE06's gap may be too wide as well as too narrow, and the levels' depths err with it. The edges' error also passes into the formation energies of charged states, and of those with a shallow or localised carrier.", "The remaining notes are on the crystal's structure and ground state.", "The gap in r²SCAN is typically 20 to 30% too narrow, by our tests.", "With spin–orbit coupling a gap in r²SCAN is usually too narrow, so it needn't be nearer the real one than the gap without."], "caution": "Some of these results are doubtful; see the notes after them.", "structure": {"cell": {"a": 6.525, "b": 13.067, "c": 8.594, "beta": 104.74}, "sites": [["Na", "4e", 0.0351, 0.0886, 0.3704], ["Pb", "4e", 0.4107, 0.7112, 0.4442], ["B", "4e", 0.0449, 0.1516, 0.8535], ["B", "4e", 0.0806, 0.2455, 0.1178], ["B", "4e", 0.2934, 0.5516, 0.7538], ["B", "4e", 0.3349, 0.1129, 0.7257], ["B", "4e", 0.4105, 0.562, 0.1314], ["O", "4e", 0.0044, 0.6733, 0.4933], ["O", "4e", 0.0107, 0.7436, 0.7556], ["O", "4e", 0.0828, 0.5636, 0.7211], ["O", "4e", 0.2463, 0.1934, 0.6024], ["O", "4e", 0.267, 0.1287, 0.8706], ["O", "4e", 0.2722, 0.0139, 0.6492], ["O", "4e", 0.3334, 0.6526, 0.0731], ["O", "4e", 0.3715, 0.0426, 0.3181], ["O", "4e", 0.4309, 0.6264, 0.7312]], "relaxed_in": "r²SCAN", "starting_structure": "a measured one from the Crystallography Open Database"}, "values": {"host_band_gap_eV": 5.95, "stable_charges": [2, 0], "further_charges_may_be_stable": true, "transition_levels": [{"charges": "+2/0", "above_valence_band_eV": 3.31, "below_conduction_band_eV": 2.64}], "formation_energy_with_fermi_level_at_valence_band_top_eV": {"+2": -3.53, "+1": 0.24, "0": 3.09}, "formation_energy_with_fermi_level_in_mid_gap_eV": 2.42, "growth_for_these_energies": {"favours_the_defect": "most", "chemical_potentials_from_elements_at_0_K_eV": {"O": -3.12}, "in_equilibrium_with": ["elemental Pb", "solid PbB₄O₇ from the Materials Project", "solid Na₂B₈O₁₃ from the Materials Project"]}, "opposite_growth": {"chemical_potentials_from_elements_at_0_K_eV": {"O": -1.1}, "in_equilibrium_with": ["O₂ gas at 1000 K and 1 bar"], "adds_to_formation_energy_eV": 2.02}, "capture_of_a_carrier": {"charge_before": 1, "captures": "electron", "zero_phonon_line_eV": 3.1, "relaxation_energy_eV": 2.88, "mean_phonon_energy_meV": 23, "huang_rhys_factor": 123.2, "classical_barrier_to_nonradiative_capture_eV": 0.0, "emission_peak_if_radiative_eV": null, "emission_width_at_300_K_eV": null}}, "ground_state": {"method": "r²SCAN", "program": "our DFT code", "energy_above_hull_meV_per_atom": 0, "magnetic_order": "none"}, "notes_on_the_results": {"notes": ["Charges from +2 to 0 were calculated, in a supercell of 128 atoms whose images lie 9.4 Å apart. There, at one mean-value k-point, away from Γ, VASP relaxed nine defect structures with PBEsol, and then, with r²SCAN, the best at each charge that the defect held. A relaxation stops, often at its first step in the second functional, once it is predicted to gain under 4 meV more in the first or 8 meV in the second, and that gain is counted. One that runs out of steps may have up to 50 meV left. The size correction (after Kumagai and Oba) uses a static permittivity of 6.2 to 10.6 by axis. Of three sites it is on the one that is lowest at a charge of +2, by 0.58 and 0.68 eV in PBEsol. Its other charges were started only there, and on another site its levels may differ. Of the nine sites that O has, only three were calculated.", "Aligned by the mean electrostatic potential, HSE06's valence-band top lies 0.61 eV below r²SCAN's, and its conduction-band bottom 0.26 eV above r²SCAN's, whose gap is 5.08 eV with the supercell's settings. These values leave out spin–orbit coupling, which narrows the ground state's gap by 0.43 eV. Unless it is said below, a deep level stays put while those edges move, so its depth changes by that edge's shift.", "The level (+2/0) takes more than one electron at once (negative U), and there the charge +1 lies 0.46 eV higher.", "At a charge of +2, its 2 nearest B (at first 1.37 to 1.49 Å away) move about 0.45 Å outwards. At a charge of 0, its 2 nearest B (at first 1.37 to 1.49 Å away) move about 0.25 Å inwards.", "At a charge of +1 the defect can capture an electron from the conduction-band bottom, which frees 3.10 eV. The atoms then move, by 13.2 amu^½ Å in mass-weighted distance, and give 2.88 eV to phonons, so the emission peaks at 0.22 eV. Of that relaxation, 0.36 eV is the correction for the cell's size, mostly for the ions' polarisation beyond it. The motion and its forces are only those within the cell. By the forces that set off that motion, the phonons' mean energy is 23 meV, and so the Huang–Rhys factor is 123. That makes the band 0.61 eV wide at half its height in the cold, and 0.94 eV at 300 K. The two states' parabolas cross 0.00 eV up, which is the classical barrier to capture without light. Any error in HSE06's gap passes into these energies. This capture is at the level (+1/0), 2.85 eV above the valence-band top and 3.10 eV below the conduction-band bottom. That isn't among the levels above, since the state at a charge of +1 misses being stable by 0.46 eV where it comes nearest. In that state, with one unpaired electron and 75% of the atoms' spin on one Pb, one O atom nearby moves 1.0 Å towards the site, and then has 2 B at 1.39 Å, while one other O atom moves 0.6 Å. Stiff modes rule the phonons' mean energy, so the Huang–Rhys factor is a lower bound. By these energies so much of what the capture frees goes to phonons that it would hardly give light, so its peak and width are only for information. The electron is taken from its band's edge, though by this method it first traps itself in this crystal, by 0.92 eV, which would lower the zero-phonon line by as much. In our tests in GaN, this method's emission peaks were 0.15 to 0.9 eV too low.", "No run was made at a negative charge, since the search stops where PBEsol shows no level of the defect's own for more electrons, so such a state isn't ruled out.", "O₂ is taken as no richer than at 1000 K and 1 bar, and all else is at 0 K. With the Fermi level less than 1.76 eV above the valence-band top its energy is below zero, so it would form until it had pushed the Fermi level back.", "The remaining notes are on the crystal's structure and ground state.", "The ground state's band edges weren't searched for again with spin–orbit coupling, so its gap with that may be too wide."]}, "run_times": {"this_property": ["Our DFT code, r²SCAN single point (64 atoms, 20 k-points): 11 s on 16 vCPUs (AMD EPYC).", "Our DFT code, HSE06 single point with band energies (64 atoms, 8 k-points, bands at 1 k-point): 4.0 min on 32 vCPUs (AMD EPYC).", "Our DFT code, r²SCAN single point with band energies (64 atoms, 45 k-points, bands at 4 k-points): 17 s on 16 vCPUs (AMD EPYC).", "Our DFT code, r²SCAN DFPT Γ-point phonons, permittivity and Born charges with their ground state (64 atoms, 20 k-points, further k-points of its own for the field's response): 5.8 min on 16 vCPUs (AMD EPYC).", "pydefect, finite-size charge corrections, 9 runs: 2 to 4 s each on 4 vCPUs (AMD EPYC), summing to 28 s.", "Its runs, timed or not, include those on the perfect crystal, and any on an element, but not those behind its hull of competing phases."]}}